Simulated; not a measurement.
{"formula": "AsS2", "space_group": "C2", "property": "one free layer's structure and bands, and the energy to peel it off the crystal", "method": {"name": "r²SCAN+rVV10, with HSE06 for the gap that is marked so", "program": "dft", "known_error": "In our tests its exfoliation energies lay within the wide scatter of measurements for three crystals and 35% under the one measurement for a fourth, the gaps of 11 monolayers were on average a fifth narrower than tunnelling spectra give on a substrate (which itself narrows them), and the ionisation energies of three dichalcogenides were within 0.15 eV of the usual values on a substrate, so that with the narrow gaps their affinities came out 0.4 to 0.6 eV too large, while wide-gap BN's ionisation energy was 1.5 eV too small. Those tests were all without HSE06."}, "notes": ["Here k is in the reciprocal vectors of the layer's cell.", "The layer's values leave out spin–orbit coupling.", "The shortest contact between the crystal's layers is S–S.", "The layer was relaxed with about 14 Å of vacuum between its images, keeping its symmetry, and wasn't tested for distortions or unstable vibrations. Its cell is converged to about 0.3% by its stress, with any steps made between relaxations in fixed cells.", "The space group and the ground state are the bulk crystal's, as are the sizes of the errors in the later notes, though their warnings about the method hold for the layer too.", "The remaining notes are on the crystal's structure and ground state.", "The gap in r²SCAN+rVV10 is typically 20 to 30% too narrow, by our tests."], "caution": "Some of these results are doubtful; see the notes after them.", "structure": {"free_layer": {"layer_group_in_its_standard_setting": "c211", "cell": {"a": 4.142, "b": 7.365, "gamma": 106.33}, "columns": ["element", "x", "y", "height_Å"], "atoms": [["As", 0.0972, 0.6902, -0.435], ["As", 0.4069, 0.3098, 0.435], ["S", 0.3494, 0.4771, -1.384], ["S", 0.643, 0.1065, -0.703], ["S", 0.5365, 0.8935, 0.703], ["S", 0.8723, 0.5229, 1.384]], "relaxed_in": "r²SCAN+rVV10"}, "bulk_crystal": {"cell": {"a": 14.36, "b": 4.114, "c": 11.344, "beta": 122.79}, "sites": [["As", "4c", 0.1321, 0, 0.4415], ["As", "4c", 0.1837, 0.9013, 0.0598], ["S", "4c", 0.031, 0.2404, 0.9368], ["S", "4c", 0.0848, 0.3411, 0.5635], ["S", "4c", 0.1711, 0.7656, 0.8589], ["S", "4c", 0.207, 0.3655, 0.3583]], "relaxed_in": "r²SCAN+rVV10", "starting_structure": "a calculated one from the Open Quantum Materials Database"}}, "values": {"exfoliation_energy_meV_per_Å2": 17.0, "exfoliation_energy_meV_per_atom": 84, "layer_band_gap_eV": 2.49, "layer_gap_is_direct": false, "layer_least_direct_gap_eV": 2.71, "layer_valence_top_at": "a point near k = (0.23, 0.38)", "layer_conduction_bottom_at": "a point near k = (0, 0.33)", "layer_band_gap_hse06_eV": 3.12, "layer_ionisation_energy_eV": 5.9, "layer_electron_affinity_eV": 3.41, "layer_magnetic_order": "none", "layer_thickness_between_outermost_nuclei_Å": 2.77, "layer_strain_when_freed_percent": {"least": -1.6, "greatest": 0.7}, "layer_spacing_in_the_crystal_Å": 4.77, "shortest_contact_between_layers_Å": 3.28}, "ground_state": {"method": "r²SCAN+rVV10", "program": "dft", "energy_above_hull_meV_per_atom": 16, "magnetic_order": "none"}, "notes_on_the_results": {"notes": ["Where the edges lie is less sure than the gap, since other valleys may come close.", "In HSE06, by the DFT code, at the same positions and without spin–orbit coupling, the layer's gap is 3.12 eV, indirect by 0.26 eV. The crystal's gap in HSE06 is 2.51 eV."]}, "run_times": {"this_property": ["r²SCAN+rVV10 single point, 9 runs: from 9 s (6 atoms, 18 k-points, cell with vacuum) to 21 s (12 atoms, 54 k-points) on 4 vCPUs, summing to 2.1 min.", "r²SCAN+rVV10 relaxation in a fixed cell, 8 runs (6 atoms, 18 k-points, cell with vacuum): from 12 s (5 steps) to 19 s (7 steps) on 4 vCPUs (AMD EPYC), summing to 1.9 min.", "r²SCAN+rVV10 single point with band energies, 2 runs (6 atoms, 18 k-points, cell with vacuum): 10 s (bands at 51 k-points) and 11 s (bands at 49 k-points) on 16 vCPUs (AMD EPYC).", "HSE06 single point with band energies (6 atoms, 24 k-points, bands at 5 k-points, cell with vacuum): 22 s on 32 vCPUs (AMD EPYC).", "HSE06 single point with band energies (12 atoms, 36 k-points, bands at 5 k-points): 33 s on 16 vCPUs (AMD EPYC).", "Together these used 42 vCPU-minutes."]}}